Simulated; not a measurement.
{"formula": "LaY2In", "space_group": "Imm2", "property": "relaxed structure and formation energy", "method": {"name": "r²SCAN", "program": "dft", "known_error": "On alloys and other crystals with few anions or none in our tests, it missed measured formation enthalpies by 0.05 eV per atom and volumes by 1.5% on average. Its competing phases and elements may have used any of our builds. Put on one zero, their energies agreed within 0.13 meV per atom in nine of ten, but about one magnetic run in fifty ended in another state."}, "notes": ["A learned potential took the relaxation's first steps, and DFT finished it. No distortion of lower symmetry was looked for, except any that an order of spins or orbitals brings, so the crystal may be unstable against one.", "The hull is built from a list of measured and predicted phases of these elements, in the same method. Most of those were relaxed by a learned potential and then loosely by DFT, which in a few left the potential's cell as it was.", "In our tests the cohesive energies of 22 transition metals missed by 0.4 eV per atom on average, and a compound carries its elements' errors in proportion.", "The states at the Fermi level are averaged over about 0.1 eV.", "A label such as Y1 counts that element's sites, in the structure's order.", "The formation energy is relative to double hcp La, hcp Y (ferromagnetic in r²SCAN, unlike the real metal; the moments lower that metal by about 40 meV per Y atom) and tetragonal In.", "Our list of phases has no other structure of this formula, so none was compared."], "values": {"formation_energy_eV_per_atom": -0.296, "energy_above_hull_meV_per_atom": 82, "cohesive_energy_eV_per_atom": 3.94, "band_gap_eV": 0.0, "states_at_fermi_level_per_eV_per_atom": 0.85, "unenhanced_sommerfeld_coefficient_mJ_per_K2_per_mol_of_atoms": 2.0, "density_g_per_cm3": 5.7, "volume_Å3_per_atom": 31.44, "magnetic_order": "none", "dimensions_of_bonding": 3, "is_polar": true, "nearest_neighbours_Å": {"Y–In": 3.16, "La–In": 3.39}, "neighbours": {"La": "2 In at 3.39 Å, 8 Y (4 at 3.41, 2 at 3.70 and 2 at 3.89 Å) and 2 La at 4.00 Å", "Y1": "2 In at 3.16 Å, 4 La at 3.41 Å and 4 Y (2 at 3.73 and 2 at 3.85 Å)", "Y2": "4 In at 3.33 Å, 4 La (2 at 3.70 and 2 at 3.89 Å) and 6 Y (2 at 3.73, 2 at 3.85 and 2 at 4.00 Å)", "In": "6 Y (2 at 3.16 and 4 at 3.33 Å) and 2 La at 3.39 Å"}, "shortest_distances_of_other_pairs_Å": {"In–In": 4.0}, "lowest_mixture_of_other_formulas": [{"formula": "Y2In", "space_group": "P6_3/mmc", "share_of_atoms": 0.5, "formation_energy_eV_per_atom": -0.495, "structure_is_from": "the Materials Project"}, {"formula": "La3In", "space_group": "P6_3/mmc", "share_of_atoms": 0.333, "formation_energy_eV_per_atom": -0.392, "structure_is_by_analogy": true}, {"formula": "Y", "share_of_atoms": 0.167}], "energy_above_that_mixture_meV_per_atom": 82}, "structure": {"cell": {"a": 3.999, "b": 5.325, "c": 11.813}, "sites": [["La", "2a", 0, 0, 0], ["Y", "2a", 0, 0, 0.4385], ["Y", "2b", 0, 0.5, 0.2171], ["In", "2b", 0, 0.5, 0.7315]], "relaxed_in": "r²SCAN", "before_relaxation": {"source": "a calculated one from the Alexandria database", "space_group": "Imm2", "cell": {"a": 3.949, "b": 5.388, "c": 11.766}, "sites": [["La", "2a", 0, 0, 0], ["Y", "2a", 0, 0, 0.4434], ["Y", "2b", 0, 0.5, 0.2193], ["In", "2b", 0, 0.5, 0.7318]]}}, "notes_on_the_results": {"notes": ["The La₃In in the mixture lies 6 meV per atom below a measured form, which is in space group Pm-3m (COD 1538828).", "No lower state came from starting with parallel or opposed spins."]}, "run_times": {"relaxation_and_ground_state": ["The learned potential PET-MAD, first guess at the structure, which DFT may not use (4 atoms): 12 s on 4 vCPUs (AMD EPYC).", "r²SCAN single point, 15 runs: from 10 s (4 atoms, 243 k-points, light settings) to 48 s (8 atoms, 160 k-points, spin-polarised, light settings) on 4 vCPUs (Intel Xeon), summing to 5.7 min.", "r²SCAN single point, 2 runs (8 atoms, 200 k-points, spin-polarised, light settings): 7 to 16 s each on 16 vCPUs.", "r²SCAN relaxation (4 atoms, 320 k-points, 5 steps): 45 s on 4 vCPUs (Intel Xeon).", "r²SCAN relaxation (4 atoms, 2,000 k-points, 6 steps): 24 s on 16 vCPUs (Intel Xeon).", "r²SCAN single point with band energies (4 atoms, 432 k-points, bands at 326 k-points): 49 s on 4 vCPUs (Intel Xeon).", "Together these used 42 vCPU-minutes."]}}